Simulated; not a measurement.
{"formula": "SrCuScSe3", "space_group": "Pnma", "property": "band gap", "method": {"name": "HSE06, without phonons or spin–orbit coupling, but for the values that name the coupling", "program": "dft", "known_error": "In our tests on 80 compounds of Cu or Ag, HSE06 missed the measured gap by 0.35 eV on average, and was usually too narrow."}, "caution": "The crystal's structure or ground state is in some doubt; see the notes after the results.", "values": {"band_gap_eV": 1.46, "gap_type": "direct", "valence_top_at": "Γ", "conduction_bottom_at": "Γ", "least_direct_gap_eV": 1.46, "band_gap_with_spin_orbit_eV": 1.44}, "structure": {"cell": {"a": 13.565, "b": 3.975, "c": 10.371}, "sites": [["Sr", "4c", 0.2269, 0.25, 0.0406], ["Cu", "4c", 0.4929, 0.25, 0.5863], ["Sc", "4c", 0.015, 0.25, 0.3314], ["Se", "4c", 0.1012, 0.25, 0.5673], ["Se", "4c", 0.3619, 0.25, 0.7504], ["Se", "4c", 0.3997, 0.25, 0.3777]], "relaxed_in": "r²SCAN", "starting_structure": "a calculated one from the Open Quantum Materials Database"}, "ground_state": {"method": "r²SCAN", "program": "dft", "energy_above_hull_meV_per_atom": 6, "band_gap_eV": 0.82, "magnetic_order": "none"}, "notes_on_the_results": {"notes": ["The gap with spin–orbit coupling is HSE06's, less the 0.02 eV that the coupling takes from the gap in r²SCAN on this structure.", "The remaining notes are on the crystal's structure and ground state.", "The crystal lies 6 meV per atom above another structure of this formula, one from OQMD in space group Cmcm."]}, "run_times": {"this_property": ["HSE06 single point (24 atoms, 32 k-points): 39 s on 32 vCPUs (Intel Xeon).", "r²SCAN+SOC single point with band energies (24 atoms, 32 k-points, with a search for the band edges over many further k-points): 77 s on 16 vCPUs (Intel Xeon).", "Together these used 41 vCPU-minutes.", "Of these, the runs added for a study of the band edges with spin–orbit coupling (methods run: r²SCAN+SOC) used 21 vCPU-minutes.", "A calculation may also rest on runs that weren't added for it."]}}